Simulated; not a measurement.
{"step": "Al(C2H5)2* + NiCl2* → Al(C2H5)2Cl* + NiCl*", "face": "NiAl(100)", "about": "Part of a network of reactions for the thermal atomic layer deposition of NiAl on itself. The slab was cut from the crystal at rev-vdW-DF2's lattice (a = 2.881 Å), and is 8.6 Å thick, with its lowest 57% of atoms held and Al outermost. In rev-vdW-DF2 its surface energy is 26% above that of the lowest face that was tried, (110), at chemical potentials midway between those of the film's equilibria with its two neighbouring solids. In rev-vdW-DF2's tests of this slab with Cl, CO and an adatom, a finer k-mesh than the energies' moved an energy of adsorption by up to 0.02 eV (1.4%), a wider cell (where the site was the same) by 0.007 eV (0.4%), and more held layers by 0.03 eV (1.9%), where the percentages are of those energies' mean size.", "method": "Plane-wave PAW DFT in our DFT code. rev-vdW-DF2 made the structures and vibrations, from starts that learned potentials proposed, and r²SCAN+rVV10, optB88-vdW and RPBE are single points on those structures. optB88-vdW is close kin to rev-vdW-DF2, so their agreement shows little, and RPBE has no dispersion, so it binds large fragments too weakly. A star marks what is adsorbed. Each fragment is alone in its cell on a clean face, where a film that grows is crowded and rough. Energies are electronic, with no zero-point energy unless they say so. The slab is Al48Ni36, with its lowest 48 atoms held, in a cell of 1.00 nm² by 27.5 Å, with a dipole correction. Its k-mesh is 2×2 shifted for structures and 3×3 shifted for energies, which are extrapolated from a Gaussian smearing of 0.2 eV. Each energy had a search for lower electronic states. rev-vdW-DF2's also tested for a magnet, and the other methods have spin only where it found one. Wavenumbers are with the slab held still, so by the reduced mass the stretch of a bond to one of its atoms is too low, by up to about half where that atom is much the lighter. Reactants and products are each at their lowest found, and apart, from runs that aren't among those timed here. For a metal complex that any cycle doses, a whole silane, H2, O2, O3 and N2O, that is only among the forms in which it lands from the gas. Atoms count as bonded within 1.22 times the sum of their covalent radii plus 0.1 Å, and hollows of different stacking aren't told apart.", "search": "The learned potential PET-MAD began 18 scans and 40 guesses with the bonds half made, and refined the lowest, which it also tried at 24 other places. Another learned potential climbed from 32 copies of the lowest tops. DFT tried 4 of the lowest paths, and a lower one may exist. Moves between sites and conformers are taken to be faster than the step. One calculator jumped between all these structures, which is the likely cause of any warning on its trajectory's energy.", "known_errors": ["Against 15 barriers of small molecules on Ru, Rh, Ir and NiAl, derived from measurements (three are those of functionals that match molecular beams, one of them RPBE), the mean absolute error was 0.41 eV (46% of the mean size) in rev-vdW-DF2, 0.50 (55%) in r²SCAN+rVV10, 0.35 (39%) in optB88-vdW and 0.16 (18%) in RPBE. On average rev-vdW-DF2 put the 7 from the gas 0.56 eV (77%) too low, the 5 splittings on the surface 0.29 eV (31%) too low and the 3 recombinations 0.28 eV (22%) too high. In rev-vdW-DF2, 29 differences between them of over 0.2 eV (0.87 on average) were 58% off, and 86% had the right sign. So rev-vdW-DF2 missed our pass mark (0.2 eV and 25%, with differences under 50% off and 85% right in sign). RPBE met it. Trends between faces are barely tested. No measured case had a halogen, a precursor or a large ligand, or was on Mo or a silicide.", "In all 26 whole reactions that were checked against tabulated enthalpies (of metal halides, carbonyls and RuO₄), all four methods put the way from the gaseous precursor to the film too far uphill, by a mean 1.6 to 1.9 eV a molecule (47% to 57% of the mean size). Their spread doesn't show this error, and how it's shared among the steps is unknown.", "A random 162 steps were searched again on PET-MAD alone, about three times as hard and from another seed. In rev-vdW-DF2 its top was over 0.1 eV lower (about 14% of a typical barrier) in 24, and that much higher in 11. Only 10 of the lower ones were converged saddles that lead to the products, and those were at most 0.5 eV lower.", "As a test of the program alone, VASP made r²SCAN+rVV10 single points on the same structures for 1099 steps of smaller fragments without spin. Its barriers differed from our DFT code's by a mean 0.004 eV (0.6% of their mean size), and by at most 0.03."], "outcome": "The top is a saddle that was converged on DFT's forces, with a negative curvature along its mode. DFT relaxations from its two sides gave the structures before and after it. Those could stop at 0.05 eV/Å, so either may be a shelf and no true minimum.", "top_above_the_reactants_eV": {"rev-vdW-DF2": 0.56, "r²SCAN+rVV10": 0.7, "optB88-vdW": 0.53, "RPBE": 0.73, "range": "0.20 eV, 32% of their mean size (0.17 eV without RPBE)"}, "reaction_energy_eV": {"rev-vdW-DF2": 0.1, "r²SCAN+rVV10": 0.21, "optB88-vdW": 0.04, "RPBE": 0.13, "range": "0.17 eV, 142% of their mean size (0.17 eV without RPBE)", "signs": "agree"}, "rates": {"about": "By transition-state theory, at kT/h over the highest in free energy of the top and the two sides, with no tunnelling, diffusion or count of equivalent paths. Where two fragments meet, a constant is per site, and is to be multiplied by both coverages. The adsorbate's atoms vibrate harmonically on a rigid slab, with imaginary modes and those under 50 cm⁻¹ raised to that, which understates the entropy of what is loosely bound.", "°C": [200, 300, 400], "forward": {"rev-vdW-DF2_zero_point_change_to_the_top_eV": 0.0, "rev-vdW-DF2_prefactor_over_the_top_at_300_°C_per_s": "1.6e+12", "log10_rate_constant_per_s": {"rev-vdW-DF2": [6.2, 7.3, 8.0], "r²SCAN+rVV10": [4.8, 6.1, 7.0], "optB88-vdW": [6.6, 7.6, 8.3], "RPBE": [4.4, 5.8, 6.7], "range": [2.2, 1.8, 1.6], "range_without_RPBE": [1.8, 1.5, 1.3]}}, "backward": {"rev-vdW-DF2_zero_point_change_to_the_top_eV": -0.02, "rev-vdW-DF2_prefactor_over_the_top_at_300_°C_per_s": "1.9e+12", "log10_rate_constant_per_s": {"rev-vdW-DF2": [7.5, 8.4, 9.0], "r²SCAN+rVV10": [7.2, 8.1, 8.8], "optB88-vdW": [7.2, 8.1, 8.8], "RPBE": [6.0, 7.1, 7.9], "range": [1.5, 1.3, 1.1], "range_without_RPBE": [0.3, 0.3, 0.2]}}}, "in_rev-vdW-DF2": {"apart": {"Al(C2H5)2*": "Al to 4 Al; C to 1 Al", "NiCl2*": "Ni to 4 Al and 1 Ni; Cl to 1 Al (×2)", "Al(C2H5)2Cl*": "Al to 2 Al; C to 1 Al; Cl to 1 Al", "NiCl*": "Ni to 4 Al and 1 Ni; Cl to 1 Al"}, "along_the_path": {"before": {"eV_against_the_top_on_the_structures_mesh": -0.37, "parting_Ni16–Cl17_Å": 2.38, "forming_Al1–Cl17_Å": 4.42, "bonded": "Al to 4 Al; C to 1 Al; Ni to 4 Al and 1 Ni; Cl to 1 Al (×2)"}, "top": {"eV_against_the_top_on_the_structures_mesh": 0.0, "parting_Ni16–Cl17_Å": 3.85, "forming_Al1–Cl17_Å": 3.5, "bonded": "Al to 4 Al; C to 1 Al; Ni to 4 Al and 1 Ni; Cl to 2 Al; Cl to 1 Al"}, "after": {"eV_against_the_top_on_the_structures_mesh": -0.37, "parting_Ni16–Cl17_Å": 5.24, "forming_Al1–Cl17_Å": 2.42, "bonded": "Al to 2 Al; C to 1 Al; Ni to 4 Al and 1 Ni; Cl to 1 Al (×2)"}}, "at_the_top": {"bonds_to_the_slab_Å": {"Al1–Al(s)": [2.58, 2.79, 2.82, 3.12], "C9–Al(s)": [2.21], "Ni16–Al(s)": [2.35, 2.39, 2.4, 2.42], "Ni16–Ni(s)": [2.72], "Cl17–Al(s)": [2.32, 2.7], "Cl18–Al(s)": [2.35]}, "own_bonds_Å": {"Al1–C2": 1.99, "C2–C5": 1.53, "Al1–C9": 2.23, "C9–C12": 1.53, "Ni16–Cl18": 2.25}, "bader_charge_e": "not given, as its basins were doubtful", "work_function_eV": {"clean": 4.22, "with_it": 4.32}, "d_band_centre_of_the_bonded_atoms_when_clean_eV": -1.98, "largest_move_of_a_slab_atom_Å": 0.15, "wavenumbers_cm-1": "41i 23 65 66 77 82 105 114 123 128 132 150 157 171 181 194 215 230 244 262 291 296 336 485 574 585 878 894 929 949 986 987 1151 1177 1189 1212 1346 1360 1364 1388 1424 1432 1436 1449 2784 2841 2906 2907 2915 2955 2965 2971 2975 3028", "structure_Å": "Al1 0.00 0.00 1.99; C2 0.63 0.41 3.83; H3 0.38 -0.47 4.46; H4 0.06 1.25 4.23; C5 2.14 0.70 3.90; H6 2.40 1.60 3.32; H7 2.47 0.88 4.94; H8 2.74 -0.12 3.50; C9 -2.18 -0.31 2.30; H10 -1.62 -1.06 2.90; H11 -2.94 -1.01 1.87; C12 -2.91 0.65 3.24; H13 -3.56 0.09 3.93; H14 -3.55 1.36 2.68; H15 -2.22 1.26 3.84; Ni16 -5.00 3.61 1.27; Cl17 -1.24 3.27 2.04; Cl18 -5.39 5.50 2.41; Al(s) -2.11 -0.01 0.11; Al(s) -0.50 2.37 0.04; Al(s) 1.80 0.78 0.01; Al(s) 0.34 -1.65 0.04; Ni(s) -4.99 3.66 -1.45; Al(s) -5.36 5.65 0.06; Al(s) -2.93 3.92 0.04; Al(s) -6.97 3.15 0.01; Al(s) -4.59 1.65 0.03"}}, "run_times": ["a search for a fragment's poses with the learned potential PET-MAD (99 atoms): 883 s on 16 vCPUs (AMD EPYC).", "a search for a step's saddles with the learned potential PET-MAD (102 atoms): 2,388 s on 16 vCPUs (Intel Xeon).", "rev-vdW-DF2 search for a saddle and its ends in our DFT code, with the learned potential PET-MAD choosing the steps, 2 runs (102 atoms): 529 to 997 s each on 16 vCPUs (AMD EPYC).", "rev-vdW-DF2 relaxation of a slab in our DFT code (84 atoms): 53 s on 16 vCPUs (Intel Xeon).", "rev-vdW-DF2 single point on a slab in our DFT code, with a search for lower electronic states, 3 runs (84 to 102 atoms): 37 to 256 s each on 16 vCPUs (AMD EPYC, Intel Xeon).", "r²SCAN+rVV10 single point on a slab in our DFT code, with a search for lower electronic states, 2 runs (84 to 102 atoms): 126 to 130 s each on 16 vCPUs (AMD EPYC).", "optB88-vdW single point on a slab in our DFT code, with a search for lower electronic states, 2 runs (84 to 102 atoms): 46 to 73 s each on 16 vCPUs (AMD EPYC, Intel Xeon).", "RPBE single point on a slab in our DFT code, with a search for lower electronic states, 2 runs (84 to 102 atoms): 44 to 120 s each on 16 vCPUs (Intel Xeon).", "searches for saddles and their ends with a learned potential, and not DFT (102 atoms): 32 s on one shared H100.", "rev-vdW-DF2 force constants of an adsorbate by finite differences in our DFT code, 3 runs (102 atoms): 497 to 598 s each on 16 vCPUs (AMD EPYC, Intel Xeon)."]}